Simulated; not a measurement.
{"formula": "Pd8B2As", "space_group": "C2/m", "property": "optical response and colour of a metal", "method": {"name": "r²SCAN", "program": "dft", "known_error": "In our tests on 21 metals, its reflectance near 633 nm missed the measured one by 4 percentage points in the median, but by 19 to 28 in copper, TiN and AuAl₂, and in an earlier test by 38 in VN."}, "notes": ["The spectrum is that of independent particles, without local fields or spin–orbit coupling. The free electrons' damping isn't calculated, but taken as 0.1 eV. The transitions between bands are smeared by 0.1 eV, and their lifetimes, which would smooth peaks and dips, are left out.", "A reflectance is a flat surface's at normal incidence, and the colour is that of its mirror reflection in daylight. They and ε are means over polarisations. The film is free-standing and has that mean ε, and the sunlight is AM1.5G. The sphere is far smaller than the wavelength, and a value for a range is a mean over photon energy.", "The lowest plasmon is taken as the first energy at which ε₁ rises through zero with an ε₂ under 2, or under 5 if that zero is sharp."], "structure": {"cell": {"a": 13.801, "b": 4.208, "c": 5.552, "beta": 111.67}, "sites": [["Pd", "4i", 0.0987, 0, 0.6944], ["Pd", "4i", 0.1938, 0, 0.3483], ["Pd", "4i", 0.3113, 0, 0.9659], ["Pd", "4i", 0.4601, 0, 0.7118], ["B", "4i", 0.3437, 0, 0.3497], ["As", "2a", 0, 0, 0]], "relaxed_in": "r²SCAN", "starting_structure": "a calculated one from the Alexandria database"}, "values": {"unscreened_plasma_energy_of_free_electrons_eV": 4.45, "least_unscreened_plasma_energy_over_polarisations_eV": 3.77, "polarisation_of_plasmon_and_onset": "in the direction in which the crystal conducts best", "lowest_plasmon_eV": null, "interband_onset_eV": null, "reflectance_percent": {"450 nm": 49, "550 nm": 49, "633 nm": 51, "650 nm": 52}, "permittivity_at_633_nm": {"ε1": -0.66, "ε2": 16}, "interband_ε2": {"0.5 eV": 80, "0.75 eV": 46, "1 eV": 28, "1.25 eV": 20, "1.5 eV": 18, "2 eV": 15, "3 eV": 12, "5 eV": 7.1}, "plasmonic_quality_−ε1/ε2_at_633_nm": 0.04, "colour_CIELAB": {"L*": 76, "a*": 1, "b*": 1, "C*": 1}, "sunlight_absorbed_by_an_opaque_piece_percent": 41, "daylight_through_a_10_nm_film_percent": 29, "width_of_hyperbolic_range_eV": 0.0, "absorption_of_a_small_sphere_in_water_um2_per_um3": {"400 to 700 nm": 18, "700 to 1350 nm": 6.6}, "mean_interband_ε2_from_800_to_2500_nm": 34}, "ground_state": {"method": "r²SCAN", "program": "dft", "energy_above_hull_meV_per_atom": 84, "magnetic_order": "none"}, "notes_on_the_results": {"notes": ["The free electrons' plasma energy is 4.45 eV (5.0 along b, 4.5 at 26° from c and 3.8 at 47° from a). The plasmon is given for light polarised in the direction in which the crystal conducts best. That polarisation's ε₁ first rises through zero at 3.15 eV, but with an ε₂ of 9.4 that is too damped to count as a plasmon. That polarisation has no plasmon up to 24 eV.", "For light polarised in the direction in which the crystal conducts best, the ε₂ of the transitions between bands is already over 1 at 0.3 eV, the lowest energy that is looked at, so no onset is given.", "At 633 nm, by axis, ε is −3.4 + 14i along b, −0.13 + 17i nearly perpendicular to the ab plane and 1.5 + 16i at 3° from a. Depending on the polarisation, the reflectance runs from 48 to 54%, a contrast of 6 points.", "The absorption of a small sphere of it in water has no strong, clear peak between 0.5 and 5 eV, but rises to 66 μm² per μm³ by 5 eV. The sphere's plasmon needs ε₁ near −3.5 and a small ε₂.", "From 5.18 eV to 8 eV, the highest that is looked at, ε₁ is negative for one polarisation and positive for another, and that is the widest of several such stretches. But to count as hyperbolic it has to be larger in size than ε₂ in both, and no such range is 0.05 eV wide. Within that stretch it comes nearest at 5.81 eV, where ε is −0.81 + 5.7i at 37° from c and 0.81 + 5.8i at 16° from a."]}, "run_times": {"this_property": ["r²SCAN single point with independent-particle optics (11 atoms, 400 k-points, 200-point k-mesh for the optics, 172 bands, k·p interpolation between the k-points): 65 s on 16 vCPUs (Intel Xeon)."]}}